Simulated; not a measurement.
{"formula": "NaInHfF6", "space_group": "P-31c", "property": "band gap", "method": {"name": "HSE06, without phonons or spin–orbit coupling, but for the values that name the coupling", "program": "dft"}, "notes": ["The change that spin–orbit coupling makes to the gap is from HSE06 made self-consistent with it."], "values": {"band_gap_eV": 5.3, "gap_type": "direct", "valence_top_at": "Γ", "conduction_bottom_at": "Γ", "least_direct_gap_eV": 5.3, "band_gap_with_spin_orbit_eV": 5.29, "least_direct_gap_with_spin_orbit_eV": 5.29}, "structure": {"cell": {"a": 5.851, "c": 11.158}, "sites": [["Na", "2c", "1/3", "2/3", 0.25], ["In", "2b", 0, 0, 0], ["Hf", "2d", "2/3", "1/3", 0.25], ["F", "12i", 0.0368, 0.3963, 0.6495]], "relaxed_in": "r²SCAN", "starting_structure": "a calculated one from the Alexandria database"}, "ground_state": {"method": "r²SCAN", "program": "dft", "energy_above_hull_meV_per_atom": 68, "band_gap_eV": 4.59, "band_gap_with_spin_orbit_eV": 4.57, "magnetic_order": "none"}, "notes_on_the_results": {"on_the_method": {"known_error": "In our tests on ten ionic halides to which it gave 4 to 6 eV, HSE06 was 1.1 to 2.6 eV narrower than the measured band gap."}}, "run_times": {"this_property": ["HSE06 single point with band energies (18 atoms, 32 k-points, bands at 2 k-points): 23 s on 16 vCPUs (Intel Xeon).", "HSE06 single point (18 atoms, 12 k-points): 9 s on 16 vCPUs (Intel Xeon).", "HSE06+SOC single point (18 atoms, 12 k-points): 25 s on 16 vCPUs (AMD EPYC).", "Together these used 15 vCPU-minutes."]}}